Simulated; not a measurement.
{"formula": "Nb4SiB", "space_group": "P4/mcc", "property": "electric field gradients and quadrupole couplings", "method": {"name": "r²SCAN", "program": "dft", "known_error": "In our tests on 74 crystals, 83 quadrupole couplings of various elements lay typically 10% from the measured ones, and within 25% four times in five, though small ones can be far off."}, "notes": ["The gradients are for atoms at rest. Vzz is the tensor's principal value of largest size. A coupling is the size of eQVzz/h, for the isotope's tabulated quadrupole moment Q (Stone, IAEA, INDC(NDS)-0833, 2021)."], "caution": "Some of these results are doubtful; see the notes after them.", "values": {"sites": {"Nb": {"Vzz_1e21_V_per_m2": 2.65, "asymmetry": 0.81, "isotope": "93Nb", "quadrupole_coupling_size_MHz": 20.5, "highest_NQR_line_MHz": 3.22}, "Si": {"Vzz_1e21_V_per_m2": 4.17, "asymmetry": 0.0}, "B": {"Vzz_1e21_V_per_m2": 1.24, "asymmetry": 0.0, "Vzz_axis": "along c (towards a neighbouring B)", "isotope": "11B", "quadrupole_coupling_size_MHz": 1.22, "highest_NQR_line_MHz": 0.608}}}, "structure": {"cell": {"a": 5.987, "c": 5.019}, "sites": [["Nb", "8m", 0.1811, 0.3516, 0], ["Si", "2a", 0, 0, 0.25], ["B", "2c", 0.5, 0.5, 0.25]], "relaxed_in": "r²SCAN", "starting_structure": "a calculated one from the Alexandria database"}, "ground_state": {"method": "r²SCAN", "program": "dft", "energy_above_hull_meV_per_atom": 42, "magnetic_order": "none"}, "notes_on_the_results": {"notes": ["By Löwdin's projections, B's p orbital along the axis of Vzz holds 0.72 electrons, and the two across it 0.96 each on average. These counts move charge from anions to cations, so they compare only between sites with like neighbours, and to about 0.03 electron. In our tests such counts followed large changes of a gradient, but not always those of about 10%.", "At Nb and Si, a coarser mesh of k-points may change the gradient by up to a quarter, or by 0.04 × 10²¹ V/m² where it is small.", "Where the asymmetry is near 1, Vzz's sign and axis say little."]}, "run_times": {"this_property": ["r²SCAN single point with electric field gradients (12 atoms, 1,024 k-points): 8 s on 16 vCPUs (AMD EPYC).", "r²SCAN single point with electric field gradients (12 atoms, 490 k-points): 13 s on 4 vCPUs (AMD EPYC).", "r²SCAN single point (12 atoms, 490 k-points): 18 s on 4 vCPUs (AMD EPYC).", "Together these used 4.2 vCPU-minutes."]}}